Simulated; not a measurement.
{"formula": "Li3BO3", "space_group": "P2_1/c", "property": "point defect", "of": {"defect": "Cl on O's site", "site": ["O", "4e", 0.1363, 0.1736, 0.7215]}, "method": {"name": "HSE06 supercell at one k-point, with the atoms held where r²SCAN left them after a search in PBEsol, and corrected for its size", "program": "VASP 6.6.1, with our DFT code for the band gap and the permittivities, and pydefect 0.10.1 for the correction"}, "notes": ["Only the nearest neighbours are listed, so longer bonds may be left out.", "The remaining notes are on the crystal's structure and ground state.", "The gap in r²SCAN is typically 20 to 30% too narrow, by our tests."], "caution": "Some of these results are doubtful; see the notes after them.", "structure": {"cell": {"a": 3.24, "b": 9.143, "c": 8.272, "beta": 101}, "sites": [["Li", "4e", 0.0087, 0.2324, 0.4826], ["Li", "4e", 0.2239, 0.0231, 0.8879], ["Li", "4e", 0.4076, 0.5729, 0.8671], ["B", "4e", 0.302, 0.1861, 0.2458], ["O", "4e", 0.1363, 0.1736, 0.7215], ["O", "4e", 0.2725, 0.0935, 0.1118], ["O", "4e", 0.4728, 0.1375, 0.4015]], "relaxed_in": "r²SCAN", "starting_structure": "a measured one from the Crystallography Open Database"}, "values": {"host_band_gap_eV": 7.27, "stable_charges": [1, -1], "transition_levels": [{"charges": "+1/-1", "above_valence_band_eV": 4.73, "below_conduction_band_eV": 2.54}]}, "ground_state": {"method": "r²SCAN", "program": "our DFT code", "energy_above_hull_meV_per_atom": 0, "magnetic_order": "none"}, "notes_on_the_results": {"notes": ["Charges from +1 to −1 were calculated, in a supercell of 112 atoms whose images lie 9.5 Å apart. There, at one mean-value k-point, away from Γ, VASP relaxed 13 defect structures with PBEsol, and then, with r²SCAN, the best at each charge that the defect held. A relaxation stops, often at its first step in the second functional, once it is predicted to gain under 4 meV more in the first or 8 meV in the second, and that gain is counted. One that runs out of steps may have up to 50 meV left. The size correction (after Kumagai and Oba) uses a static permittivity of 5.3 to 8.5 by axis. Of three sites it is on the one that is lowest at a charge of +1, by 0.12 and 0.21 eV in PBEsol. Its other charges were started only there, and on another site its levels may differ.", "VASP then ran HSE06 on three of the defect's structures and on the perfect cell, with the atoms held. Those are the states that were stable in r²SCAN or might become so, and the hybrid hasn't tested any other charge. The valence-band top is the perfect cell's highest level, moved by r²SCAN's step from its k-point to the true top, and the gap of 7.3 eV is HSE06's by our DFT code.", "As the Fermi level rises through the gap, the defect's charge goes from +1 to −1. (+1/−1) lies 4.73 eV above the valence-band top and 2.54 eV below the conduction-band bottom. It takes more than one electron at once (negative U), and there the charge 0 lies 0.32 eV higher.", "Counting from the valence-band top, the study from r²SCAN's energies, in the same gap, has (+1/−1) at 4.73 eV.", "At a charge of +1, it has 1 B at 1.93 Å and 5 Li at 2.23 to 2.54 Å, where O had 1 B at 1.39 Å and 5 Li at 1.93 to 2.43 Å. At a charge of −1, it has 5 Li at 2.12 to 2.38 Å, where O had 1 B at 1.39 Å and 5 Li at 1.93 to 2.43 Å (of which 1 B is now 2.81 Å away), and lies 0.4 Å off the site, and one B atom has moved 1.2 Å away from the defect's site.", "HSE06 often makes so wide a gap too narrow, by a few tenths of an eV or, in the widest, by over 2 eV, so levels may lie further from one edge or both than is given, and one just inside the true gap may be missed."], "on_the_method": {"known_error": "Twenty donors' levels were 0.13 eV from measured ones on average, but the eight deeper than 0.1 eV were 0.3 off and the worst 1.2."}}, "run_times": {"this_property": ["Our DFT code, r²SCAN single point (28 atoms, 48 k-points): 10 s on 4 vCPUs (AMD EPYC).", "Our DFT code, HSE06 single point (28 atoms, 20 k-points): 38 s on 16 vCPUs (AMD EPYC).", "Our DFT code, r²SCAN single point with band energies (28 atoms, 108 k-points, bands at 4 k-points): 7 s on 16 vCPUs (AMD EPYC).", "Our DFT code, r²SCAN DFPT Γ-point phonons, permittivity and Born charges with their ground state (28 atoms, 48 k-points, further k-points of its own for the field's response): 37 s on 16 vCPUs (AMD EPYC).", "pydefect, finite-size charge corrections, 14 runs: 2 to 3 s each on 4 vCPUs, summing to 34 s.", "Its runs, timed or not, include those on the perfect crystal, and the semilocal search for the defect's structures."]}}